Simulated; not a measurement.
{"series": "Loss of NiPr2 from MCl2(NiPr2) as a radical, in the gas", "what_changes": "the central atom, M", "about": "These values are gathered from the members' own records, and the series may have further members that aren't given here. A pair of members is compared in the methods that have both. The methods disagree on it if two put it in opposite orders, each by more than any stated margin, and it's otherwise too close to tell if one is within that margin. Signs are counted likewise. A percentage is null where the mean size is within the margin. Agreement between methods doesn't show that they're right.", "quantities": [{"quantity": "the reaction's enthalpy at 298 K, in kJ/mol", "methods_and_checks": [{"for": ["ScCl2(NiPr2)", "YCl2(NiPr2)", "LaCl2(NiPr2)"], "about": "Single points, in Gaussian bases, on PBE0-D3(BJ) structures, with shared vibrational and spin–orbit terms. CCSD(T) is in a triple-zeta basis, with MP2's correction to quadruple zeta. A member may never have been made. The check that follows covers only the members that are marked as within it. On 30 measured transition metals' bond enthalpies (nearly all to F, Cl or methyl, and none of them to Zr or Hf), ωB97M-V is off by a mean of 18 kJ/mol (4.8%), and passes the marks that were set beforehand."}, {"for": ["BCl2(NiPr2)", "AlCl2(NiPr2)", "GaCl2(NiPr2)", "InCl2(NiPr2)", "PCl2(NiPr2)", "AsCl2(NiPr2)", "SbCl2(NiPr2)", "BiCl2(NiPr2)"], "about": "Single points, in Gaussian bases, on PBE0-D3(BJ) structures, with shared vibrational and spin–orbit terms. CCSD(T) is in a triple-zeta basis, with MP2's correction to quadruple zeta. A member may never have been made. The check that follows covers only the members that are marked as within it. On 36 measured main-group bond enthalpies (nearly all to H, halogens or alkyls, and none of them to Ga or In), ωB97M-V is off by a mean of 10 kJ/mol (3.1%), and passes the marks that were set beforehand."}], "members": [{"member": "ScCl2(NiPr2)", "note": "ωB97M-V's reaction energy is 30 kJ/mol below CCSD(T)'s 413 (both electronic), so the main value is unsure.", "ωB97M-V": 376.1, "PBE0-D3(BJ)": 373.7, "r²SCAN-D4": 367.1, "ωB97M(2)": 390.8, "CCSD(T)": 405.8}, {"member": "YCl2(NiPr2)", "ωB97M-V": 385.5, "PBE0-D3(BJ)": 368.2, "r²SCAN-D4": 360.7, "ωB97M(2)": 380.2, "CCSD(T)": 389.2}, {"member": "LaCl2(NiPr2)", "ωB97M-V": 380.9, "PBE0-D3(BJ)": 360.8, "r²SCAN-D4": 349.2, "ωB97M(2)": 375.4, "CCSD(T)": 374.7}, {"member": "BCl2(NiPr2)", "ωB97M-V": 515.0, "PBE0-D3(BJ)": 490.3, "r²SCAN-D4": 465.6, "ωB97M(2)": 515.6, "CCSD(T)": 508.4}, {"member": "AlCl2(NiPr2)", "ωB97M-V": 389.0, "PBE0-D3(BJ)": 361.9, "r²SCAN-D4": 350.5, "ωB97M(2)": 386.8, "CCSD(T)": 387.0}, {"member": "GaCl2(NiPr2)", "ωB97M-V": 305.4, "PBE0-D3(BJ)": 292.1, "r²SCAN-D4": 279.4, "ωB97M(2)": 317.8, "CCSD(T)": 321.4}, {"member": "InCl2(NiPr2)", "ωB97M-V": 237.7, "PBE0-D3(BJ)": 220.1, "r²SCAN-D4": 207.0, "ωB97M(2)": 245.3, "CCSD(T)": 243.4}, {"member": "PCl2(NiPr2)", "ωB97M-V": 305.6, "PBE0-D3(BJ)": 287.3, "r²SCAN-D4": 269.4, "ωB97M(2)": 309.6, "CCSD(T)": 301.4}, {"member": "AsCl2(NiPr2)", "ωB97M-V": 244.7, "PBE0-D3(BJ)": 236.3, "r²SCAN-D4": 221.4, "ωB97M(2)": 256.4, "CCSD(T)": 249.7}, {"member": "SbCl2(NiPr2)", "ωB97M-V": 232.0, "PBE0-D3(BJ)": 223.9, "r²SCAN-D4": 209.9, "ωB97M(2)": 243.9, "CCSD(T)": 239.2}, {"member": "BiCl2(NiPr2)", "ωB97M-V": 179.8, "PBE0-D3(BJ)": 175.5, "r²SCAN-D4": 163.5, "ωB97M(2)": 193.7, "CCSD(T)": 191.3}], "agreement": {"margin": 4.0, "all methods": {"on_each_member's_sign": {"agree": 11, "disagree": 0}, "on_each_pair's_order": {"agree": 48, "disagree": 4, "too_close_to_tell": 3}}, "PBE0-D3(BJ) against ωB97M-V": {"on_each_member's_sign": {"agree": 11, "disagree": 0}, "on_each_pair's_order": {"agree": 48, "disagree": 3, "too_close_to_tell": 4}, "mean_difference": -14.7, "mean_absolute_difference_as_percent_of_the_mean_size": 4.5, "mean_absolute_difference_in_changes_between_members_as_percent_of_their_mean_size": 8.6}, "r²SCAN-D4 against ωB97M-V": {"on_each_member's_sign": {"agree": 11, "disagree": 0}, "on_each_pair's_order": {"agree": 48, "disagree": 3, "too_close_to_tell": 4}, "mean_difference": -28.0, "mean_absolute_difference_as_percent_of_the_mean_size": 8.7, "mean_absolute_difference_in_changes_between_members_as_percent_of_their_mean_size": 11.5}, "ωB97M(2) against ωB97M-V": {"on_each_member's_sign": {"agree": 11, "disagree": 0}, "on_each_pair's_order": {"agree": 49, "disagree": 2, "too_close_to_tell": 4}, "mean_difference": 5.8, "mean_absolute_difference_as_percent_of_the_mean_size": 2.5, "mean_absolute_difference_in_changes_between_members_as_percent_of_their_mean_size": 8.2}, "CCSD(T) against ωB97M-V": {"on_each_member's_sign": {"agree": 11, "disagree": 0}, "on_each_pair's_order": {"agree": 50, "disagree": 3, "too_close_to_tell": 2}, "mean_difference": 5.44, "mean_absolute_difference_as_percent_of_the_mean_size": 2.8, "mean_absolute_difference_in_changes_between_members_as_percent_of_their_mean_size": 10.9}}}, {"quantity": "the length of the bond that breaks, in Å", "methods_and_checks": ["Relaxed in PBE0-D3(BJ), in the DFT code. On 33 measured gas-phase bond lengths, PBE0-D3(BJ) is off by a mean of 0.009 Å (0.5%), and passes the marks that were set beforehand."], "members": [{"member": "ScCl2(NiPr2)", "PBE0-D3(BJ)": 1.945}, {"member": "YCl2(NiPr2)", "PBE0-D3(BJ)": 2.109}, {"member": "LaCl2(NiPr2)", "PBE0-D3(BJ)": 2.221}, {"member": "BCl2(NiPr2)", "PBE0-D3(BJ)": 1.388}, {"member": "AlCl2(NiPr2)", "PBE0-D3(BJ)": 1.758}, {"member": "GaCl2(NiPr2)", "PBE0-D3(BJ)": 1.79}, {"member": "InCl2(NiPr2)", "PBE0-D3(BJ)": 2.004}, {"member": "PCl2(NiPr2)", "PBE0-D3(BJ)": 1.647}, {"member": "AsCl2(NiPr2)", "PBE0-D3(BJ)": 1.787}, {"member": "SbCl2(NiPr2)", "PBE0-D3(BJ)": 1.98}, {"member": "BiCl2(NiPr2)", "PBE0-D3(BJ)": 2.087}]}]}